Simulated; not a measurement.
{"formula": "Ru2SnP", "space_group": "Pmmn", "property": "band gap", "method": {"name": "HSE06, without phonons or spin–orbit coupling", "program": "dft", "known_error": "In our tests HSE06 closed several narrow gaps, of up to 0.3 eV, and an optical one of 0.75 eV. A zero can also be false where the real crystal has a lower symmetry."}, "values": {"band_gap_eV": 0.0, "band_gap_with_spin_orbit_eV": null}, "structure": {"origin_choice": 2, "cell": {"a": 3.464, "b": 5.766, "c": 6.461}, "sites": [["Ru", "4e", 0.25, 0.0067, 0.1873], ["Sn", "2a", 0.25, 0.25, 0.5596], ["P", "2b", 0.25, 0.75, 0.9076]], "relaxed_in": "r²SCAN", "starting_structure": "a guess, made by putting other elements into another crystal's structure, and relaxing or resizing it with learned potentials"}, "ground_state": {"method": "r²SCAN", "program": "dft", "energy_above_hull_meV_per_atom": 0, "band_gap_eV": 0.0, "band_gap_with_spin_orbit_eV": 0.0, "magnetic_order": "none"}, "notes_on_the_results": {"notes": ["HSE06 with spin–orbit coupling wasn't run, since so plain a metal would have no gap with it either."]}, "run_times": {"this_property": ["HSE06 single point with band energies (8 atoms, 128 k-points, bands at 8 k-points): 2.2 min on 16 vCPUs (AMD EPYC)."]}}